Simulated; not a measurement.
{"formula": "Ba5In", "space_group": "C2/m", "property": "magnetic moments under pressure", "method": {"name": "r²SCAN, from cells of slightly less and more volume with the shape and atoms relaxed, at 0 K", "program": "dft", "known_error": "In our tests of r²SCAN on three strongly magnetic metals, the net moment's fall with pressure was within 12% of the measured one in two of them, but three times too small in YFe₂, and in 29 crystals whose d ln m/d ln V was 1 or more, another meta-GGA found no magnetic order in half, and typically differed by a factor of two in the rest."}, "caution": "The crystal's structure or ground state is in some doubt; see the notes after the results.", "values": {"log_moment_slope_with_log_volume": 0.15, "hydrostatic_bulk_modulus_GPa": 9.7}, "structure": {"cell": {"a": 15.44, "b": 4.479, "c": 10.846, "beta": 113.97}, "sites": [["Ba", "2a", 0, 0, 0], ["Ba", "4i", 0.3412, 0, 0.2283], ["Ba", "4i", 0.371, 0, 0.6268], ["In", "2c", 0, 0, 0.5]], "relaxed_in": "r²SCAN", "starting_structure": "a calculated one from the Alexandria database"}, "ground_state": {"method": "r²SCAN", "program": "dft", "energy_above_hull_meV_per_atom": 24, "magnetic_order": "antiferromagnetic", "kind_of_order_is_decided_in_this_method": false}, "notes_on_the_results": {"notes": ["With 2% less and more volume (steps of 0.02 in ln V), and the shape and atoms relaxed, in the same magnetic order, the pressure changes by +0.20 and −0.19 GPa, which is a bulk modulus of 9.7 GPa. Each 1% of volume changes a by 0.36%, b by 0.18% and c by 0.46%, and the angles too.", "The integral of the spin density's size, which is 0.44 μB per atom, changes by −0.28% when squeezed and by +0.32% when stretched, so d ln m/d ln V is 0.15.", "The remaining notes are on the crystal's structure and ground state.", "The magnetic order is undecided, since the lowest states are too close to rank with confidence. DFT often gives a metal weak moments that the real one lacks, so this one's may not be real."]}, "run_times": {"this_property": ["r²SCAN relaxation in a fixed cell, 9 runs (12 atoms, 144 k-points, spin-polarised): from 47 s (1 step) to 91 s (3 steps) on 16 vCPUs (AMD EPYC), summing to 11 min."]}}